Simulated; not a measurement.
{"formula": "SrCaZn2F8", "space_group": "I-4", "property": "refractive index and optical absorption", "method": {"name": "r²SCAN by independent particles, moved to HSE06's gap, without excitons, local fields, phonons or spin–orbit coupling", "program": "dft", "known_error": "In our tests on 54 crystals with direct gaps over 1.2 eV, it missed the refractive index measured below the gap by 3% on average, while Abbe numbers were about a quarter too high, and absorption near the edge was often only half the measured."}, "notes": ["The onsets rest on HSE06's gap, which is too narrow in such halides, and leave out excitons, which lower a real edge and so take back part of that error. In our tests on five, that gap lay from 1.5 eV under the measured edge of absorption to 0.3 above it.", "The remaining notes are on the crystal's structure and ground state.", "The gap of a halide in r²SCAN is typically 25 to 35% too narrow, by our tests."], "structure": {"cell": {"a": 5.352, "c": 11.311}, "sites": [["Sr", "2a", 0, 0, 0], ["Ca", "2c", 0, 0.5, 0.25], ["Zn", "2b", 0, 0, 0.5], ["Zn", "2d", 0, 0.5, 0.75], ["F", "8g", 0.1619, 0.258, 0.4096], ["F", "8g", 0.1804, 0.756, 0.8332]], "relaxed_in": "r²SCAN", "starting_structure": "a calculated one from the Alexandria database"}, "values": {"refractive_index_at_long_wavelengths": 1.47, "electronic_permittivity": 2.15, "refractive_index_at_589_nm": 1.47, "refractive_index_at_589_nm_by_polarisation": {"across c": 1.48, "along c": 1.47}, "birefringence_at_long_wavelengths": 0.005, "birefringence_at_589_nm": 0.005, "abbe_number": 97, "onset_of_direct_absorption_at_1_per_μm_eV": 7.78, "onset_above_band_gap_eV": 0.19, "onset_of_direct_absorption_at_10_per_μm_eV": 8.54, "direct_absorption_at_589_nm_per_μm": 0, "efficiency_of_an_ideal_solar_cell_0.5_μm_thick_by_direct_absorption_percent": 0.0}, "ground_state": {"method": "r²SCAN", "program": "dft", "energy_above_hull_meV_per_atom": 20, "magnetic_order": "none"}, "notes_on_the_results": {"notes": ["Every transition is moved up by 1.72 eV, which makes the least direct gap 7.59 eV, as in HSE06. That is also its band gap.", "The transition across r²SCAN's least direct gap, at Γ, is weak: its Kane energy 2|p|²/m is 0.70 eV, as a mean over polarisations (0.00 across c and 2.1 along c). The first transition at that point whose mean Kane energy is 1 eV or more lies 0.32 eV higher.", "Some polarisation reaches 1 per μm at 7.62 eV, and at 7.91 eV all of them do, a spread of 0.29 eV. By axis, it is first reached at 7.91 eV across c and 7.62 eV along c.", "Up to 15 eV, the mean ε₂, smoothed, has peaks of 0.95 at 10.5 eV and 2.5 at 13.6 eV."]}, "run_times": {"this_property": ["HSE06 single point with band energies (12 atoms, 32 k-points, bands at 2 k-points): 17 s on 16 vCPUs (AMD EPYC).", "r²SCAN single point with independent-particle optics, 2 runs (12 atoms, 128 k-points): 22 s (1 k-point for the optics, 35 empty bands) and 3.0 min (48 empty bands) on 4 vCPUs (AMD EPYC).", "Together these used 18 vCPU-minutes."]}}